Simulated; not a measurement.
{"series": "Responses to fields and strains: ZrO2 with 2 uncompensated anion vacancies, in a cell of 32 formula units, as a (001) film", "what_changes": "the strain", "about": "These values are gathered from the members' own records, and the series may have further members that aren't given here. A pair of members is compared in the methods that have both. The methods disagree on it if two put it in opposite orders, each by more than any stated margin, and it's otherwise too close to tell if one is within that margin. Signs are counted likewise. A percentage is null where the mean size is within the margin. Agreement between methods doesn't show that they're right.", "quantities": [{"quantity": "the polar phase's static permittivity normal to the film", "methods_and_checks": ["DFT, for one domain at 0 K, from structures that the learned potential PET-MAD proposed. Each functional has its own relaxations. Against measurements, the static permittivity of stress-free cells in r²SCAN+rVV10 had errors of −31 to +145% (8 values) in HfO2 and its alloys and −11 to +27% (6 values) in ZrO2 and its alloys."], "members": [{"member": "-2%", "r²SCAN+rVV10": 25.9, "r²SCAN": 26.4, "PBEsol": 26.4, "LDA": 25.0}, {"member": "0%", "r²SCAN+rVV10": 26.5, "r²SCAN": 27.4, "PBEsol": 27.1, "LDA": 25.3}, {"member": "2%", "r²SCAN+rVV10": 28.3, "r²SCAN": 29.5, "PBEsol": 28.9, "LDA": 26.6}], "agreement": {"margin": 0.3, "all methods": {"on_each_member's_sign": {"agree": 3, "disagree": 0}, "on_each_pair's_order": {"agree": 2, "disagree": 0, "too_close_to_tell": 1}}, "r²SCAN against r²SCAN+rVV10": {"on_each_member's_sign": {"agree": 3, "disagree": 0}, "on_each_pair's_order": {"agree": 3, "disagree": 0}, "mean_difference": 0.867, "mean_absolute_difference_as_percent_of_the_mean_size": 3.2, "mean_absolute_difference_in_changes_between_members_as_percent_of_their_mean_size": 29.2}, "PBEsol against r²SCAN+rVV10": {"on_each_member's_sign": {"agree": 3, "disagree": 0}, "on_each_pair's_order": {"agree": 3, "disagree": 0}, "mean_difference": 0.567, "mean_absolute_difference_as_percent_of_the_mean_size": 2.1, "mean_absolute_difference_in_changes_between_members_as_percent_of_their_mean_size": 4.2}, "LDA against r²SCAN+rVV10": {"on_each_member's_sign": {"agree": 3, "disagree": 0}, "on_each_pair's_order": {"agree": 2, "disagree": 0, "too_close_to_tell": 1}, "mean_difference": -1.27, "mean_absolute_difference_as_percent_of_the_mean_size": 4.7, "mean_absolute_difference_in_changes_between_members_as_percent_of_their_mean_size": 33.3}}}, {"quantity": "the polar phase's e33, in C/m²", "methods_and_checks": ["DFT, for one domain at 0 K, from structures that the learned potential PET-MAD proposed. Each functional has its own relaxations. Signs are for an axis along the polarisation, as counted from the fluorite structure. This quantity wasn't checked against measurements in HfO2 or ZrO2."], "members": [{"member": "-2%", "r²SCAN+rVV10": -1.44, "r²SCAN": -1.18, "PBEsol": -1.33, "LDA": -1.64}, {"member": "0%", "r²SCAN+rVV10": -2.03, "r²SCAN": -1.82, "PBEsol": -1.92, "LDA": -2.17}, {"member": "2%", "r²SCAN+rVV10": -2.62, "r²SCAN": -2.46, "PBEsol": -2.51, "LDA": -2.73}], "agreement": {"margin": 0.015, "all methods": {"on_each_member's_sign": {"agree": 3, "disagree": 0}, "on_each_pair's_order": {"agree": 3, "disagree": 0}}, "r²SCAN against r²SCAN+rVV10": {"on_each_member's_sign": {"agree": 3, "disagree": 0}, "on_each_pair's_order": {"agree": 3, "disagree": 0}, "mean_difference": 0.21, "mean_absolute_difference_as_percent_of_the_mean_size": 10.3, "mean_absolute_difference_in_changes_between_members_as_percent_of_their_mean_size": 8.5}, "PBEsol against r²SCAN+rVV10": {"on_each_member's_sign": {"agree": 3, "disagree": 0}, "on_each_pair's_order": {"agree": 3, "disagree": 0}, "mean_difference": 0.11, "mean_absolute_difference_as_percent_of_the_mean_size": 5.4, "mean_absolute_difference_in_changes_between_members_as_percent_of_their_mean_size": 0.0}, "LDA against r²SCAN+rVV10": {"on_each_member's_sign": {"agree": 3, "disagree": 0}, "on_each_pair's_order": {"agree": 3, "disagree": 0}, "mean_difference": -0.15, "mean_absolute_difference_as_percent_of_the_mean_size": 7.4, "mean_absolute_difference_in_changes_between_members_as_percent_of_their_mean_size": 7.6}}}, {"quantity": "the polar phase's d33 with its plane clamped, in pm/V", "methods_and_checks": ["DFT, for one domain at 0 K, from structures that the learned potential PET-MAD proposed. Each functional has its own relaxations. Signs are for an axis along the polarisation, as counted from the fluorite structure. This quantity wasn't checked against measurements in HfO2 or ZrO2."], "members": [{"member": "-2%", "r²SCAN+rVV10": -3.89, "r²SCAN": -3.14, "PBEsol": -3.72, "LDA": -4.49}, {"member": "0%", "r²SCAN+rVV10": -6.07, "r²SCAN": -5.28, "PBEsol": -5.93, "LDA": -6.64}, {"member": "2%", "r²SCAN+rVV10": -8.72, "r²SCAN": -7.93, "PBEsol": -8.66, "LDA": -9.54}], "agreement": {"margin": 0.05, "all methods": {"on_each_member's_sign": {"agree": 3, "disagree": 0}, "on_each_pair's_order": {"agree": 3, "disagree": 0}}, "r²SCAN against r²SCAN+rVV10": {"on_each_member's_sign": {"agree": 3, "disagree": 0}, "on_each_pair's_order": {"agree": 3, "disagree": 0}, "mean_difference": 0.777, "mean_absolute_difference_as_percent_of_the_mean_size": 12.5, "mean_absolute_difference_in_changes_between_members_as_percent_of_their_mean_size": 0.8}, "PBEsol against r²SCAN+rVV10": {"on_each_member's_sign": {"agree": 3, "disagree": 0}, "on_each_pair's_order": {"agree": 3, "disagree": 0}, "mean_difference": 0.123, "mean_absolute_difference_as_percent_of_the_mean_size": 2.0, "mean_absolute_difference_in_changes_between_members_as_percent_of_their_mean_size": 2.3}, "LDA against r²SCAN+rVV10": {"on_each_member's_sign": {"agree": 3, "disagree": 0}, "on_each_pair's_order": {"agree": 3, "disagree": 0}, "mean_difference": -0.663, "mean_absolute_difference_as_percent_of_the_mean_size": 10.7, "mean_absolute_difference_in_changes_between_members_as_percent_of_their_mean_size": 5.2}}}, {"quantity": "the tetragonal phase's static permittivity normal to the film, with its fourfold axis in the film's plane", "methods_and_checks": ["DFT, for one domain at 0 K, from structures that the learned potential PET-MAD proposed. Each functional has its own relaxations. Against measurements, the static permittivity of stress-free cells in r²SCAN+rVV10 had errors of −31 to +145% (8 values) in HfO2 and its alloys and −11 to +27% (6 values) in ZrO2 and its alloys."], "members": [{"member": "-2%", "r²SCAN+rVV10": 53.2, "r²SCAN": 59.7, "PBEsol": 57.6, "LDA": 47.1}, {"member": "0%", "r²SCAN+rVV10": 68.3, "r²SCAN": 78.2, "PBEsol": 76.8, "LDA": 59.7}, {"member": "2%", "note": "Its own record lists a doubt. In r²SCAN+rVV10 the tetragonal cell would deform if it were wholly free, so its permittivity is only that of a held cell. The other methods weren't tested for that. The tetragonal phase's atoms moved further after its cell was relaxed, which leaves a stress of 0.4 GPa in r²SCAN+rVV10.", "LDA": 81.7}]}, {"quantity": "the monoclinic phase's static permittivity normal to the film, with its long axis (when stress-free) along the film's normal and its twofold axis in the film's plane", "methods_and_checks": ["DFT, for one domain at 0 K, from structures that the learned potential PET-MAD proposed. Each functional has its own relaxations. Against measurements, the static permittivity of stress-free cells in r²SCAN+rVV10 had errors of −31 to +145% (8 values) in HfO2 and its alloys and −11 to +27% (6 values) in ZrO2 and its alloys."], "members": [{"member": "-2%", "note": "Its own record lists a doubt. In PBEsol and LDA the monoclinic phase's gap is under 0.6 eV, where a functional's error in the gap can weigh heavily on the responses.", "r²SCAN+rVV10": 16.2, "r²SCAN": 16.3, "PBEsol": 16.9, "LDA": 16.2}, {"member": "0%", "note": "Its own record lists a doubt. In LDA the monoclinic phase's gap is under 0.6 eV, where a functional's error in the gap can weigh heavily on the responses.", "r²SCAN+rVV10": 16.6, "r²SCAN": 16.9, "PBEsol": 17.3, "LDA": 16.5}], "agreement": {"margin": 0.2, "all methods": {"on_each_member's_sign": {"agree": 2, "disagree": 0}, "on_each_pair's_order": {"agree": 1, "disagree": 0}}, "r²SCAN against r²SCAN+rVV10": {"on_each_member's_sign": {"agree": 2, "disagree": 0}, "on_each_pair's_order": {"agree": 1, "disagree": 0}, "mean_difference": 0.2, "mean_absolute_difference_as_percent_of_the_mean_size": 1.2, "mean_absolute_difference_in_changes_between_members_as_percent_of_their_mean_size": 50.0}, "PBEsol against r²SCAN+rVV10": {"on_each_member's_sign": {"agree": 2, "disagree": 0}, "on_each_pair's_order": {"agree": 1, "disagree": 0}, "mean_difference": 0.7, "mean_absolute_difference_as_percent_of_the_mean_size": 4.3, "mean_absolute_difference_in_changes_between_members_as_percent_of_their_mean_size": 0.0}, "LDA against r²SCAN+rVV10": {"on_each_member's_sign": {"agree": 2, "disagree": 0}, "on_each_pair's_order": {"agree": 1, "disagree": 0}, "mean_difference": -0.05, "mean_absolute_difference_as_percent_of_the_mean_size": 0.3, "mean_absolute_difference_in_changes_between_members_as_percent_of_their_mean_size": 25.0}}}]}